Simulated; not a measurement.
{"formula": "Cu2NiBr8", "space_group": "P-1", "property": "magnetic ground state among collinear orders", "method": {"name": "r²SCAN+U+rVV10 (U = 2.4 eV on Ni)", "program": "dft", "known_error": "On oxides and halides with a U in our tests, it told rightly whether a magnet has a net moment or is an antiferromagnet in 158 of 184, missed measured ordered moments by 0.3 μB on average, and gave an order to 10 of 11 that really have none. Its competing phases and elements may have used any of our builds. Put on one zero, their energies agreed within 0.13 meV per atom in nine of ten, but about one magnetic run in fifty ended in another state."}, "notes": ["The moments are spins alone, and a site's is that within a sphere whose radius is about 0.4 of its atom's shortest bond.", "A label such as Br1 counts that element's sites, in the structure's order.", "r²SCAN binds monovalent Cu in halides too weakly against divalent Cu and the metal, by 0.3 to 0.5 eV for each Cu atom in our tests against measurement. So it makes the real CuCl, CuBr and CuI unstable, and halides with less Cu too stable."], "caution": "Some of these results are doubtful; see the notes after them.", "values": {"magnetic_order": "antiferromagnetic", "kind_of_order_is_decided_in_this_method": true, "net_moment_μB_per_formula_unit": 0.0, "site_moments_μB": {"Cu": [0.43, -0.43], "Ni": [1.61, -1.61], "Br1": [0.07, -0.07], "Br2": [0.13, -0.13], "Br4": [0.14, -0.14]}, "list_of_orders": [{"order": "the ground state's order (spins opposed in none of the Cu–Cu pairs at 3.37 Å, none of the Cu–Ni pairs at 3.49 Å, none of the Cu–Cu pairs at 4.38 Å and all of the Cu–Ni pairs at 6.23 Å)", "energy_meV_per_magnetic_atom": -28}, {"order": "spins opposed in all of the Cu–Cu pairs at 3.37 Å, none of the Cu–Ni pairs at 3.49 Å, all of the Cu–Cu pairs at 4.38 Å and none of the Cu–Ni pairs at 6.23 Å", "energy_meV_per_magnetic_atom": -22}, {"order": "spins opposed in none of the Cu–Cu pairs at 3.37 Å, none of the Cu–Ni pairs at 3.49 Å, all of the Cu–Cu pairs at 4.38 Å and all of the Cu–Ni pairs at 6.23 Å", "energy_meV_per_magnetic_atom": -5.2}, {"order": "parallel spins", "energy_meV_per_magnetic_atom": 0}, {"order": "Cu opposed to Ni (spins opposed in none of the Cu–Cu pairs at 3.37 Å, all of the Cu–Ni pairs at 3.49 Å, none of the Cu–Cu pairs at 4.38 Å and all of the Cu–Ni pairs at 6.23 Å)", "energy_meV_per_magnetic_atom": 5.2}]}, "structure": {"cell": {"a": 6.289, "b": 7.111, "c": 7.179, "alpha": 82.61, "beta": 66.5, "gamma": 88.84}, "sites": [["Cu", "2i", 0.4378, 0.7747, 0.1171], ["Ni", "1a", 0, 0, 0], ["Br", "2i", 0.0405, 0.8259, 0.3175], ["Br", "2i", 0.175, 0.3111, 0.0492], ["Br", "2i", 0.3523, 0.582, 0.4541], ["Br", "2i", 0.4028, 0.8972, 0.7992]], "relaxed_in": "r²SCAN+U+rVV10 (U = 2.4 eV on Ni)", "starting_structure": "a calculated one from the Alexandria database"}, "ground_state": {"method": "r²SCAN+U+rVV10", "program": "dft", "energy_above_hull_meV_per_atom": 73}, "notes_on_the_results": {"notes": ["By their coarse meshes of k-points, the list's energies can be several meV off.", "The crystal's relaxation began in space group C2/m with 11 atoms in the primitive cell, and didn't keep that symmetry.", "Spins are parallel out to 4.38 Å, and opposed in all of the Cu–Ni pairs at 6.23 Å and in none of the Cu–Cu pairs at 6.29 Å.", "This is the lowest state found from 35 collinear starts. The list's distances and energies, per Cu or Ni atom, are from rougher runs with fewer k-points, on one structure close to the final one. With the two compared states relaxed and with the full k-points, this state lies 24 meV per Cu or Ni atom below parallel spins. The list leaves out further states. In the list, the state at +5.2 is a metal.", "Parallel spins end 222 meV per Cu or Ni atom lower from a later start than from their first one, which may come from another structure, other moments or another filling of the orbitals.", "The crystal has moments on Cu, which has no U, and in our tests on such compounds the gap in r²SCAN+U+rVV10 was typically a third of HSE06's."]}}